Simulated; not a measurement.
{"material": "amorphous SiO₂/largely crystalline HfO₂ with an oxide layer of 75% B and 25% Sm", "family": "dipole layers between amorphous silica and largely crystalline hafnia", "design": {"dopant": "Sm", "codopant": "B", "share": 75}, "added_cations_1e14_per_cm2": {"B": 5.44, "Sm": 1.81}, "method": "Learned potentials made this structure. NEP89 quenched the two films, and PET-MAD relaxed them, and then, with every mass set to 25 u, melted the middle of the stack at 5000 K, held it at 3200 K for 4.5 ps, cooled it to 1400 K in 9 ps and then to 100 K, and relaxed it. r²SCAN in our DFT code at 500 eV (PAW, Γ point, dipole correction) then relaxed it for up to 12 steps, towards 0.12 eV/Å. Atoms tagged 0 stayed where the potentials put them, and those tagged 2 moved as one body. The undoped stacks' and crystalline oxides' values were calculated beforehand in our DFT code, with the same PAW files. A threshold shift is the vacuum step of a blank, which is the same stack with a layer of HfO₂, less this stack's. The learned potential is poor for open 4f shells, so it melted Y in place of Sm, and only the DFT relaxation tells the two apart. There Sm is trivalent, with its 4f electrons held in the core, so their levels are left out of the gap.", "check_against_measurements": "This method missed its check: for six elements, differences between mean shifts were 0.32 V off, where 0.25 was allowed and predicting no change gives 0.44. That supports a large change's direction, and not its size. The other quantities are unchecked. No measured shift was compared for B. No measured shift was compared for Sm.", "limits": "There is no silicon channel, gate metal or fixed charge, and the layer was put at the interface by hand. The potentials have no explicit long-range electrostatics. PET-MAD's energies favour large dipoles more than r²SCAN's do, so it probably exaggerates differences between layers. The slab's free faces can set its gap. The melt's height is fixed by an assumed volume for each oxide, which the added thickness mostly repeats.", "note": "This is one small glass. Its step scatters from glass to glass by 0.6 to 1.2 V, depending on the layer, so only the mean of many is a prediction. A state's shares are as our DFT code divides it among the atoms, and another division would give other shares.", "caution": "Some of these results are doubtful; see the notes after them.", "zero_of_the_shifts": "The blank only adds HfO₂ to HfO₂, which should shift nothing, yet its vacuum step lies 0.26 ± 0.05 V from that of the stack with no layer, for an unknown cause. So the zero of these shifts is unsure by about that much, and those from the blank were mostly more negative than the measured ones. This layer's mean shift is negative from the blank and positive from the stack with no layer, so the calculation doesn't show which way it moves a threshold.", "threshold_shift_of_all_cells_V": {"mean": -0.208, "standard_error": 0.078, "cells": 127, "mean_from_the_stack_with_no_layer": 0.052}, "r2SCAN": {"vacuum_step_hafnia_less_silica_eV": 0.664, "slab_gap_eV": 3.51, "highest_filled_state_shares": {"Si": 0.0, "O": 0.96, "Hf": 0.04, "B": 0.0, "Sm": 0.0}, "lowest_empty_state_shares": {"Si": 0.09, "O": 0.52, "Hf": 0.18, "B": 0.04, "Sm": 0.17}, "threshold_shift_V": -2.037, "largest_force_left_eV_per_angstrom": 0.095, "dopants": {"B": {"effective_coordination_number": 2.96, "oxygen_bond_angstrom": 1.373, "share_of_its_oxygens_on_Si": 0.18, "share_of_its_oxygens_on_Hf": 0.76}, "Sm": {"effective_coordination_number": 4.72, "oxygen_bond_angstrom": 2.307, "share_of_its_oxygens_on_Si": 0.27, "share_of_its_oxygens_on_Hf": 0.73}}, "Si_O_Si_bridges": 45, "oxygens_on_one_Si": 6, "O_O_bonds": 0}, "structure_from_the_learned_potentials": {"cell_angstrom": [10.5, 10.5, 29.0], "elements": "Si Si Si O Si O Si O O O O Si Si Si Si O O Si O Si Si O O Si O Si O O Si O O Si O Si O Si Si O Si Si Si O O O O O O O O Si O O O O Si O O O O O O O O O O O O O O O O O O Hf Hf O O O O O O O O O Hf O O O O O O O O Hf O O O Hf O Hf O O Hf O Hf Hf Hf O O O Hf O O Hf Hf O O Hf O O Hf Hf O O O Hf Hf O O Hf Hf O Hf O O O O Hf Hf O O Hf O O O B Sm O B O O O B O B B O Sm O O O O B O", "tags": "10111100011101110101110110100110100001000111000001010100100100000101011121111211211122212221211122121122112222222211222211212111121121211212122111111111111111111111", "positions_angstrom": [[2.95, 7.147, 11.429], [4.583, 10.281, 6.295], [5.528, 6.015, 11.208], [2.356, 0.72, 12.374], [10.084, 8.84, 12.109], [8.043, 3.837, 10.331], [7.96, 3.932, 8.68], [3.571, 0.845, 5.537], [2.392, 4.998, 7.799], [5.258, 4.46, 10.877], [5.798, 6.829, 9.844], [8.409, 6.47, 11.854], [2.43, 1.911, 6.054], [5.365, 0.818, 13.002], [4.669, 2.966, 10.703], [3.186, 0.496, 10.001], [4.439, 0.126, 7.898], [1.923, 2.226, 11.871], [9.932, 1.533, 7.553], [8.326, 3.746, 11.907], [9.8, 1.249, 11.271], [4.369, 6.728, 12.075], [4.771, 2.489, 9.075], [3.242, 10.236, 11.429], [9.175, 2.415, 12.249], [3.667, 1.329, 8.699], [3.012, 6.461, 9.972], [2.744, 3.464, 5.626], [8.448, 7.494, 6.852], [8.834, 7.869, 12.522], [4.674, 10.087, 12.154], [3.612, 7.319, 6.582], [4.342, 1.227, 14.274], [7.721, 10.218, 6.113], [0.664, 5.128, 5.933], [2.115, 6.365, 8.63], [6.062, 6.389, 8.32], [0.708, 1.875, 10.816], [2.249, 4.91, 6.174], [8.604, 1.15, 8.407], [9.87, 1.815, 5.949], [3.084, 3.011, 11.051], [10.462, 8.453, 10.576], [8.699, 6.566, 10.269], [9.361, 3.34, 5.612], [0.924, 1.578, 5.484], [7.606, 2.42, 8.222], [9.434, 7.773, 8.129], [8.337, 8.736, 5.811], [9.945, 7.294, 9.543], [4.711, 6.505, 7.46], [5.397, 2.003, 11.814], [7.852, 10.403, 7.726], [9.858, 10.418, 12.192], [9.651, 4.77, 6.355], [9.295, 4.494, 7.928], [0.634, 6.276, 9.253], [6.132, 10.405, 5.768], [3.072, 6.178, 5.526], [9.25, 5.088, 12.306], [4.128, 8.732, 5.996], [7.008, 7.414, 7.545], [8.808, 6.131, 6.021], [6.715, 4.896, 8.31], [2.352, 7.602, 7.591], [0.629, 8.432, 13.325], [8.712, 0.802, 5.37], [2.686, 8.731, 11.287], [2.51, 1.845, 7.681], [8.912, 0.912, 9.971], [6.86, 6.182, 12.119], [1.432, 3.135, 13.074], [8.633, 1.709, 23.557], [0.629, 7.634, 18.984], [9.167, 10.2, 18.973], [4.15, 10.483, 17.77], [8.484, 7.601, 15.404], [8.602, 3.46, 21.602], [10.264, 0.816, 17.427], [8.041, 5.326, 14.657], [0.948, 8.695, 23.63], [9.755, 8.675, 20.056], [4.569, 5.099, 19.896], [0.491, 4.304, 16.344], [4.757, 5.197, 22.087], [8.636, 8.702, 23.566], [8.6, 10.449, 21.61], [10.337, 1.988, 15.456], [5.877, 3.451, 21.79], [3.387, 1.702, 23.569], [8.606, 6.96, 21.601], [4.527, 8.843, 19.986], [0.632, 6.954, 21.801], [3.603, 3.343, 19.386], [3.222, 4.298, 15.521], [10.205, 5.853, 19.54], [3.388, 8.693, 23.557], [7.346, 6.951, 23.183], [2.166, 1.759, 19.048], [10.013, 5.206, 22.088], [4.697, 1.604, 19.921], [9.39, 10.217, 15.463], [7.341, 3.455, 23.183], [3.354, 6.931, 21.609], [1.154, 2.46, 17.346], [3.17, 10.466, 19.544], [10.013, 8.7, 22.1], [3.347, 10.454, 21.612], [3.348, 3.442, 21.603], [3.386, 5.188, 23.563], [10.013, 1.703, 22.095], [0.946, 1.704, 23.625], [0.943, 5.203, 23.621], [7.344, 10.453, 23.191], [6.022, 1.265, 18.266], [1.754, 9.405, 15.81], [0.625, 3.453, 21.804], [2.098, 10.449, 23.2], [6.197, 8.698, 23.614], [0.626, 10.45, 21.817], [9.718, 5.15, 17.812], [4.549, 2.872, 15.731], [6.192, 5.202, 23.612], [9.641, 1.501, 19.89], [8.633, 5.21, 23.554], [2.263, 5.643, 16.59], [3.46, 10.37, 15.886], [4.81, 2.997, 17.758], [9.99, 8.803, 17.658], [2.096, 6.945, 23.194], [4.255, 7.001, 19.306], [7.623, 2.323, 18.874], [4.756, 1.702, 22.092], [0.436, 6.708, 17.072], [6.194, 1.708, 23.616], [7.386, 10.194, 18.098], [1.759, 9.226, 19.279], [4.764, 8.697, 22.09], [10.495, 8.389, 15.777], [5.872, 10.452, 21.806], [9.773, 3.253, 18.393], [2.097, 3.449, 23.191], [5.878, 6.947, 21.792], [5.014, 8.886, 15.722], [8.09, 5.828, 16.969], [4.57, 7.711, 16.389], [10.469, 3.897, 14.255], [0.852, 6.503, 14.627], [9.969, 0.824, 16.056], [6.034, 4.029, 15.074], [7.225, 3.724, 13.087], [3.482, 7.077, 15.899], [8.945, 2.424, 19.139], [6.015, 1.228, 16.285], [7.052, 4.378, 14.304], [8.148, 6.307, 15.696], [6.729, 0.296, 13.638], [7.086, 9.896, 15.564], [2.24, 4.126, 18.104], [2.683, 1.712, 16.252], [2.518, 6.712, 18.492], [1.795, 6.547, 12.413], [1.146, 7.119, 13.464], [5.154, 7.295, 17.559]]}, "structure_after_r2SCAN": {"cell_angstrom": [10.5, 10.5, 29.0], "elements": "Si Si Si O Si O Si O O O O Si Si Si Si O O Si O Si Si O O Si O Si O O Si O O Si O Si O Si Si O Si Si Si O O O O O O O O Si O O O O Si O O O O O O O O O O O O O O O O O O Hf Hf O O O O O O O O O Hf O O O O O O O O Hf O O O Hf O Hf O O Hf O Hf Hf Hf O O O Hf O O Hf Hf O O Hf O O Hf Hf O O O Hf Hf O O Hf Hf O Hf O O O O Hf Hf O O Hf O O O B Sm O B O O O B O B B O Sm O O O O B O", "tags": "10111100011101110101110110100110100001000111000001010100100100000101011121111211211122212221211122121122112222222211222211212111121121211212122111111111111111111111", "positions_angstrom": [[2.964, 7.176, 11.408], [4.583, 10.281, 6.295], [5.531, 6.059, 11.193], [2.35, 0.739, 12.358], [10.102, 8.889, 12.065], [8.041, 3.865, 10.319], [7.96, 3.932, 8.68], [3.571, 0.845, 5.537], [2.392, 4.998, 7.799], [5.242, 4.52, 10.83], [5.797, 6.874, 9.826], [8.413, 6.517, 11.832], [2.43, 1.911, 6.054], [5.424, 0.932, 12.942], [4.686, 3.014, 10.67], [3.168, 0.498, 9.982], [4.439, 0.126, 7.898], [1.939, 2.246, 11.837], [9.932, 1.533, 7.553], [8.353, 3.786, 11.891], [9.815, 1.284, 11.248], [4.375, 6.763, 12.066], [4.771, 2.489, 9.075], [3.263, 10.272, 11.426], [9.19, 2.452, 12.2], [3.667, 1.329, 8.699], [3.024, 6.482, 9.953], [2.744, 3.464, 5.626], [8.448, 7.494, 6.852], [8.855, 7.919, 12.475], [4.706, 10.19, 12.122], [3.612, 7.319, 6.582], [4.403, 1.393, 14.181], [7.721, 10.218, 6.113], [0.664, 5.128, 5.933], [2.115, 6.365, 8.63], [6.062, 6.389, 8.32], [0.725, 1.892, 10.781], [2.249, 4.91, 6.174], [8.604, 1.15, 8.407], [9.87, 1.815, 5.949], [3.106, 3.007, 11.007], [10.482, 8.489, 10.534], [8.686, 6.607, 10.244], [9.361, 3.34, 5.612], [0.924, 1.578, 5.484], [7.606, 2.42, 8.222], [9.434, 7.773, 8.129], [8.337, 8.736, 5.811], [9.952, 7.308, 9.54], [4.711, 6.505, 7.46], [5.481, 2.094, 11.745], [7.852, 10.403, 7.726], [9.87, 10.458, 12.165], [9.651, 4.77, 6.355], [9.295, 4.494, 7.928], [0.634, 6.28, 9.248], [6.132, 10.405, 5.768], [3.072, 6.178, 5.526], [9.28, 5.144, 12.234], [4.128, 8.732, 5.996], [7.008, 7.414, 7.545], [8.808, 6.131, 6.021], [6.715, 4.896, 8.31], [2.352, 7.602, 7.591], [0.676, 8.505, 13.247], [8.712, 0.802, 5.37], [2.735, 8.76, 11.277], [2.51, 1.845, 7.681], [8.923, 0.913, 9.959], [6.867, 6.223, 12.088], [1.5, 3.195, 13.011], [8.726, 1.972, 23.437], [0.727, 7.869, 18.917], [9.232, 10.436, 18.896], [4.246, 10.718, 17.65], [8.548, 7.81, 15.32], [8.695, 3.722, 21.482], [10.364, 1.012, 17.361], [8.044, 5.568, 14.541], [1.041, 8.958, 23.51], [9.859, 8.922, 19.948], [4.685, 5.349, 19.771], [0.574, 4.521, 16.345], [4.85, 5.46, 21.967], [8.729, 8.964, 23.446], [8.693, 10.711, 21.49], [10.442, 2.184, 15.4], [5.97, 3.713, 21.67], [3.48, 1.964, 23.449], [8.698, 7.222, 21.481], [4.623, 9.097, 19.856], [0.725, 7.216, 21.681], [3.725, 3.596, 19.309], [3.223, 4.48, 15.44], [10.298, 6.079, 19.462], [3.481, 8.955, 23.437], [7.439, 7.213, 23.063], [2.275, 1.997, 18.967], [10.106, 5.468, 21.968], [4.805, 1.846, 19.801], [9.537, 10.41, 15.372], [7.434, 3.717, 23.063], [3.446, 7.193, 21.489], [1.242, 2.678, 17.316], [3.264, 10.699, 19.443], [10.106, 8.963, 21.98], [3.44, 10.717, 21.492], [3.441, 3.704, 21.483], [3.479, 5.451, 23.443], [10.106, 1.965, 21.975], [1.039, 1.966, 23.505], [1.036, 5.466, 23.501], [7.437, 10.715, 23.071], [6.099, 1.502, 18.143], [1.822, 9.579, 15.72], [0.718, 3.715, 21.684], [2.19, 10.711, 23.08], [6.29, 8.961, 23.494], [0.719, 10.713, 21.697], [9.776, 5.384, 17.75], [4.585, 3.09, 15.648], [6.285, 5.464, 23.492], [9.743, 1.737, 19.783], [8.726, 5.472, 23.434], [2.339, 5.841, 16.565], [3.505, 10.581, 15.79], [4.898, 3.244, 17.644], [10.05, 9.01, 17.581], [2.189, 7.207, 23.074], [4.397, 7.251, 19.186], [7.706, 2.533, 18.78], [4.849, 1.965, 21.973], [0.529, 6.925, 17.01], [6.287, 1.97, 23.496], [7.458, 10.42, 17.979], [1.837, 9.487, 19.145], [4.857, 8.959, 21.97], [10.574, 8.588, 15.723], [5.965, 10.714, 21.686], [9.837, 3.486, 18.301], [2.19, 3.711, 23.072], [5.971, 7.21, 21.672], [4.999, 9.082, 15.551], [8.152, 6.022, 16.861], [4.596, 7.901, 16.222], [10.564, 4.134, 14.208], [0.84, 6.578, 14.551], [10.094, 1.014, 15.986], [6.016, 4.32, 14.98], [7.298, 3.811, 13.102], [3.528, 7.229, 15.743], [9.025, 2.652, 19.05], [6.099, 1.484, 16.165], [7.075, 4.59, 14.244], [8.19, 6.52, 15.598], [6.812, 0.437, 13.519], [7.171, 10.037, 15.517], [2.34, 4.363, 18.063], [2.746, 1.923, 16.174], [2.642, 6.971, 18.407], [1.777, 6.58, 12.348], [1.148, 7.182, 13.396], [5.215, 7.523, 17.389]]}, "notes_on_the_results": {"known_limit": "Where our DFT code holds a lanthanide's 4f shell in the core, it uses pslibrary's PAW files with an added f projector. That projector was set by agreement with VASP, so a repeat in VASP isn't wholly independent. "}, "run_times": ["melt and quench of 2 cells with the learned potential PET-MAD, 64 runs (164 atoms): 2,184 to 7,458 s each on 4 vCPUs (AMD EPYC, Intel Xeon).", "r²SCAN relaxation in our DFT code, 128 runs (164 atoms): 127 to 865 s each on 16 vCPUs (AMD EPYC, Intel Xeon).", "HSE06 single point in our DFT code, 4 runs (164 atoms): 640 to 742 s each on 16 vCPUs (AMD EPYC, Intel Xeon)."]}